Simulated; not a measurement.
{"formula": "ZnAlPS", "space_group": "R3m", "property": "large polarons", "method": {"name": "r²SCAN, by Fröhlich's model and Feynman's solution of it, from the band masses, the Born charges and the vibrations at Γ", "program": "dft", "known_error": "In our tests on six simple semiconductors and halides, the electrons' coupling lay within 20% of the value that follows from measurements in five (listed by Devreese, arXiv:cond-mat/0004497) and was half of it in CuCl (whose measured phonon we took from memory), and holes, edges of d or f bands and compounds of Pb, Bi or Po weren't tested."}, "notes": ["Masses are in electron masses, at the polar phonons' energy from each band edge, and α is the Fröhlich coupling. The model leaves out short-range forces, which can trap a carrier whatever its α.", "Here k is in the reciprocal vectors of the cell that is given.", "The remaining notes are on the crystal's structure and ground state.", "The gap in r²SCAN is typically 20 to 30% too narrow, by our tests."], "values": {"electron_frohlich_coupling": null, "electron_polaron_binding_meV": null, "electron_polaron_mass_m_e": null, "hole_frohlich_coupling": 0.674, "hole_polaron_binding_meV": 32, "hole_polaron_mass_m_e": 0.67, "mean_longitudinal_polar_phonon_meV": 47}, "structure": {"cell": {"a": 3.847, "c": 18.768}, "sites": [["Zn", "3a", 0, 0, 0], ["Al", "3a", 0, 0, 0.4977], ["P", "3a", 0, 0, 0.1243], ["S", "3a", 0, 0, 0.6207]], "relaxed_in": "r²SCAN", "starting_structure": "a calculated one, made by putting other elements into a structure from the Materials Project or the Crystallography Open Database and relaxing it with the learned potential PET-OMat"}, "ground_state": {"method": "r²SCAN", "program": "dft", "energy_above_hull_meV_per_atom": 0, "magnetic_order": "none"}, "notes_on_the_results": {"notes": ["ε∞ is 6.34 and ε₀ is 9.18, and 1/ε∞ − 1/ε₀, as a mean over directions, is 0.0489. The longitudinal polar modes that screen most lie between 33 and 62 meV.", "Electrons, at the zone-boundary point k = (0, 0.5, 1): the conductivity mass is 0.37, and α uses ⟨√m⟩² = 0.39. Summed over the polar modes, α is 0.53, and with a mean phonon of 47 meV the length √(ħ/2mω) is 14.3 Å. The polaron is bound by 25.1 meV, and its mass is 0.41. None of these numbers for the electrons counts as a value, since in r²SCAN another valley, or a flat stretch of the band, lies within 0.05 eV of their edge, and the model leaves that out.", "Holes, at Γ: the conductivity mass is 0.59, and α uses ⟨√m⟩² = 0.65, over 2 bands. Summed over the polar modes, α is 0.67, and with a mean phonon of 48 meV the length √(ħ/2mω) is 11.1 Å. The polaron is bound by 32.3 meV, and its mass is 0.67. By direction and band, the masses run from about 0.17 to 3.6 or more, so one mass stands for them only roughly."]}, "run_times": {"this_property": ["r²SCAN DFPT Γ-point phonons, permittivity and Born charges with their ground state (4 atoms, 196 k-points, 256-point k-mesh for the field's response in a reduced basis): 3.6 min on 4 vCPUs (Intel Xeon).", "r²SCAN single point with band energies, 4 runs (4 atoms, 108 k-points): from 2 s (bands at 3 k-points) to 8 s (bands at 98 k-points) on 4 vCPUs, summing to 19 s.", "Together these used 16 vCPU-minutes."]}}